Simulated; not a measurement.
{"formula": "Li3Sc2PuSe6", "space_group": "C2/m", "property": "electric field gradients and quadrupole couplings", "method": {"name": "r²SCAN", "program": "dft", "known_error": "In our tests on 74 crystals, none a known magnet or with a U, 83 quadrupole couplings lay typically 10% from the measured ones, but small ones can be far off, and in four salts with nearly degenerate d orbitals Fe's Mössbauer splittings were mostly 1.6 to 3 times too large."}, "notes": ["The gradients are for atoms at rest. Vzz is the tensor's principal value of largest size. A coupling is the size of eQVzz/h, for the isotope's tabulated quadrupole moment Q (Stone, IAEA, INDC(NDS)-0833, 2021). A site's number counts its element's sites in the structure's order.", "Spin–orbit coupling is left out, which can move the gradients at and beside Pu. In our tests it moved some heavy elements' by next to nothing, and Bi's in Bi₂Se₃ by over half.", "The remaining notes are on the crystal's structure and ground state.", "A partly filled 5f shell has several states in r²SCAN, and a calculation can end in one that is up to 0.1 eV per atom above the lowest, with another gap and another ranking of the magnetic orders.", "r²SCAN puts the filled 5f levels of plutonium too high and the empty ones too low, so the real gap may be much wider than r²SCAN's.", "With spin–orbit coupling a gap in r²SCAN is usually too narrow, so it needn't be nearer the real one than the gap without.", "r²SCAN can choose the wrong magnetic order, or give one to a crystal that really has none."], "caution": "The crystal's structure or ground state is in some doubt; see the notes after the results.", "values": {"sites": {"Li1": {"Vzz_1e21_V_per_m2": -0.054, "asymmetry": 0.47, "isotope": "7Li", "quadrupole_coupling_size_MHz": 0.052, "highest_NQR_line_MHz": 0.027}, "Li2": {"Vzz_1e21_V_per_m2": 0.029, "asymmetry": 0.08, "isotope": "7Li", "quadrupole_coupling_size_MHz": 0.028, "highest_NQR_line_MHz": 0.014}, "Sc": {"Vzz_1e21_V_per_m2": -0.126, "asymmetry": 0.2, "Vzz_axis": "at 23° to its shortest bond (to Se)", "isotope": "45Sc", "quadrupole_coupling_size_MHz": 0.672, "highest_NQR_line_MHz": 0.143}, "Pu": {"Vzz_1e21_V_per_m2": null}, "Se1": {"Vzz_1e21_V_per_m2": -2.81, "asymmetry": 0.26}, "Se2": {"Vzz_1e21_V_per_m2": -3.77, "asymmetry": 0.43}}}, "structure": {"cell": {"a": 6.861, "b": 11.95, "c": 6.816, "beta": 109.77}, "sites": [["Li", "2a", 0, 0, 0], ["Li", "4g", 0, 0.3336, 0], ["Sc", "4h", 0, 0.1669, 0.5], ["Pu", "2d", 0, 0.5, 0.5], ["Se", "4i", 0.2314, 0, 0.7469], ["Se", "8j", 0.2431, 0.1759, 0.2555]], "relaxed_in": "r²SCAN", "starting_structure": "a calculated one from the Alexandria database"}, "ground_state": {"method": "r²SCAN", "program": "dft", "energy_above_hull_meV_per_atom": 10, "magnetic_order": "antiferromagnetic", "kind_of_order_is_decided_in_this_method": false}, "notes_on_the_results": {"notes": ["In 10²¹ V/m², Vzz comes out as +11.4 (asymmetry 0.31) at Pu. That isn't given as a value, since the f shell may be partly filled, and this calculation can't be relied on for which of its orbitals are filled.", "The gradients are those of the magnetic state, whose order, uneven filling of the orbitals or slight distortion can give a site a gradient or an asymmetry that the structure's symmetry forbids. Where it makes a site's atoms differ, the largest is given. Vzz runs from −3.77 to −3.11 at Se2. An NQR line leaves out the hyperfine field of that order, which would split it.", "The remaining notes are on the crystal's structure and ground state.", "The ground state's moments on plutonium are the spins alone, without the orbital moments that spin–orbit coupling brings. The real moments on plutonium, and their order, may be quite different, or they may vanish.", "The magnetic order is undecided, since the lowest states are too close to rank with confidence.", "The gap depends on the order: in r²SCAN and on the same k-points, another state, with a net moment of 5.0 μB per formula unit, has a gap that is 0.14 eV narrower.", "The ground state's band edges weren't searched for again with spin–orbit coupling, so its gap with that may be too wide."]}, "run_times": {"this_property": ["r²SCAN single point with electric field gradients (24 atoms, 96 k-points, spin-polarised): 25 min on 16 vCPUs (Intel Xeon)."]}}